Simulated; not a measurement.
{"formula": "YMg14Ga", "space_group": "P-6m2", "property": "Bader charges", "method": {"name": "r²SCAN, with Bader's analysis of the density", "program": "our DFT code", "known_error": "In our tests on over 100 crystals, our DFT code's and VASP's mean charges of an element differed by 0.01 e in the median, and by about 0.3 e at most, in perchlorates, where our DFT code's match a calculation with all the electrons."}, "notes": ["A Bader charge is not an oxidation state: in a salt it's usually smaller, and in an alloy it also counts how the atoms share the space.", "Our own script averages the atoms' charges, and gives any maximum of the density on a bond between two like atoms of a non-metal or metalloid to those atoms.", "Electrons between the atoms, as in an electride, count as an atom's unless the density has a maximum there."], "caution": "Some of these results are doubtful; see the notes after them.", "values": {"mean_charges_e": {"Y": null, "Mg": null, "Ga": -2.39}, "mean_basin_volumes_Å3": {"Y": 23.3, "Mg": 19.3, "Ga": 43.8}, "electrons_outside_the_atoms_per_formula_unit": null}, "structure": {"cell": {"a": 6.424, "c": 10.236}, "sites": [["Y", "1a", 0, 0, 0], ["Mg", "2h", "1/3", "2/3", 0.2392], ["Mg", "3j", 0.5067, 0.4933, 0], ["Mg", "3k", 0.4963, 0.5037, 0.5], ["Mg", "6n", 0.8356, 0.1644, 0.2607], ["Ga", "1b", 0, 0, 0.5]], "relaxed_in": "r²SCAN", "starting_structure": "a calculated one from the Alexandria database"}, "ground_state": {"method": "r²SCAN", "program": "our DFT code", "energy_above_hull_meV_per_atom": 96, "magnetic_order": "none"}, "notes_on_the_results": {"notes": ["The density has maxima away from the nuclei, whose 2.94 electrons per formula unit belong to no atom.", "Some are so faint that a small change of the density could remove them. Y has +0.80 e with them and about −0.09 without and Mg has +0.32 e with them and about +0.18 without, so these charges are not settled.", "The basins leave out 8% of the cell, where the density is under 0.001 electrons per bohr³ or belongs to no atom.", "The remaining notes are on the crystal's structure and ground state.", "Another structure of this formula, one from the Materials Project in space group Amm2, lies 26 meV per atom below the crystal."]}, "run_times": {"this_property": ["Our DFT code, r²SCAN single point with Bader charges (16 atoms, 847 k-points): 44 s on 16 vCPUs (Intel Xeon)."]}}